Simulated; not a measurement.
{"formula": "Cu2MgSiSeS3", "space_group": "Cm", "property": "point defect", "of": {"defect": "interstitial H"}, "method": {"name": "HSE06 supercell at one k-point, with the atoms held where r²SCAN left them after a search in PBEsol, and corrected for its size", "program": "VASP 6.6.1, with our DFT code for the band gap and the permittivities, and pydefect 0.10.1 for the correction", "known_error": "Hydrogen's levels were 0.09 eV from measured ones on average in eight semiconductors."}, "notes": ["Charges from +1 to −1 were calculated, in a supercell of 48 atoms whose images lie 10.1 Å apart. There, at one mean-value k-point, away from Γ, VASP relaxed 14 defect structures with PBEsol, and then, with r²SCAN, the best at each charge that the defect held. A relaxation stops, often at its first step in the second functional, once it is predicted to gain under 4 meV more in the first or 8 meV in the second, and that gain is counted. One that runs out of steps may have up to 50 meV left. The size correction (after Kumagai and Oba) uses a static permittivity of 8.4 to 8.6 by axis.", "Only its likeliest places were calculated, so a lower one may have been missed. Only the nearest neighbours are listed, so longer bonds may be left out.", "The remaining notes are on the crystal's structure and ground state.", "r²SCAN puts Cu's and Ag's filled d levels too high, so such a compound's gap is typically 0.6 to 1.1 eV too narrow, and can close."], "caution": "Some of these results are doubtful; see the notes after them.", "values": {"host_band_gap_eV": 2.69, "stable_charges": [1, -1], "further_charges_may_be_stable": true, "transition_levels": [{"charges": "+1/-1", "above_valence_band_eV": 1.2, "below_conduction_band_eV": 1.49}]}, "structure": {"cell": {"a": 7.73, "b": 7.718, "c": 6.441, "beta": 126.28}, "sites": [["Cu", "4b", 0, 0.236, 0], ["Mg", "2a", 0.4921, 0, 0.4727], ["Si", "2a", 0.9837, 0, 0.4826], ["Se", "2a", 0.3494, 0, 0.746], ["S", "2a", 0.8867, 0, 0.7336], ["S", "4b", 0.3639, 0.2769, 0.234]], "relaxed_in": "r²SCAN", "starting_structure": "a calculated one from the Open Quantum Materials Database"}, "ground_state": {"method": "r²SCAN", "program": "our DFT code", "energy_above_hull_meV_per_atom": 15, "magnetic_order": "none"}, "notes_on_the_results": {"notes": ["VASP then ran HSE06 on four of the defect's structures and on the perfect cell, with the atoms held. Those are the states that were stable in r²SCAN or might become so, and the hybrid hasn't tested any other charge. The valence-band top is the perfect cell's highest level, moved by r²SCAN's step from its k-point to the true top, and the gap of 2.7 eV is HSE06's by our DFT code.", "As the Fermi level rises through the gap, the defect's charge goes from +1 to −1. (+1/−1) lies 1.20 eV above the valence-band top and 1.49 eV below the conduction-band bottom. It takes more than one electron at once, but there the charge 0 lies 0.04 eV higher, so near that a negative U isn't shown.", "Counting from the valence-band top, the study from r²SCAN's energies, in the same gap, has (+1/0) at 1.01 eV; (0/−1) at 1.37 eV.", "At a charge of +1, it has 1 S at 1.40 Å. At a charge of −1, it has 1 Si at 1.52 Å and 1 Mg at 2.07 Å.", "HSE06 often makes so wide a gap too narrow, by a few tenths of an eV or, in the widest, by over 2 eV, so levels may lie further from one edge or both than is given, and one just inside the true gap may be missed."]}, "run_times": {"this_property": ["Our DFT code, r²SCAN single point (8 atoms, 60 k-points): 10 s on 4 vCPUs (AMD EPYC).", "Our DFT code, HSE06 single point with band energies (8 atoms, 60 k-points, bands at 3 k-points): 53 s on 16 vCPUs (AMD EPYC).", "Our DFT code, r²SCAN single point with band energies (8 atoms, 128 k-points, bands at 4 k-points): 16 s on 4 vCPUs (AMD EPYC).", "Our DFT code, r²SCAN DFPT Γ-point phonons, permittivity and Born charges with their ground state (8 atoms, 100 k-points, further k-points of its own for the field's response): 38 s on 16 vCPUs (AMD EPYC).", "pydefect, finite-size charge corrections, 20 runs: 2 to 3 s each on 4 vCPUs (AMD EPYC), summing to 44 s.", "Its runs, timed or not, include those on the perfect crystal, and the semilocal search for the defect's structures."]}}